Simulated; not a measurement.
{"fragment": "CH3C(CH2)(CH3)N", "formula": "C4H8N", "face": "Mo₅Si₃(110)", "about": "Part of a network of reactions for the thermal atomic layer deposition of Mo5Si3 on itself. The slab was cut from the crystal at rev-vdW-DF2's lattice (a = 9.661, c = 4.905 Å), and is 6.8 Å thick, with its lowest 39% of atoms held and Si outermost. In rev-vdW-DF2 it had the lowest surface energy of 18 endings of 3 low-index faces that aren't polar, each in its smallest cell, at chemical potentials midway between those of the film's equilibria with its two neighbouring solids. In rev-vdW-DF2's tests of this slab with Cl, CO and an adatom, a finer k-mesh than the energies' moved an energy of adsorption by up to 0.01 eV (0.7%), a wider cell (where the site was the same) by 0.010 eV (0.5%), and more held layers by 0.11 eV (5.8%), where the percentages are of those energies' mean size.", "method": "Plane-wave PAW DFT. rev-vdW-DF2 made the structures and vibrations, from starts that learned potentials proposed, and r²SCAN+rVV10, optB88-vdW and RPBE are single points on those structures. optB88-vdW is close kin to rev-vdW-DF2, so their agreement shows little, and RPBE has no dispersion, so it binds large fragments too weakly. A star marks what is adsorbed. Each fragment is alone in its cell on a clean face, where a film that grows is crowded and rough. Energies are electronic, with no zero-point energy unless they say so. The slab is Mo30Si24, with its lowest 21 atoms held, in a cell of 1.01 nm² by 22.5 Å, with a dipole correction. Its k-mesh is 2×2 shifted for structures and 3×3 for energies, which are extrapolated from a Gaussian smearing of 0.2 eV. Each energy had a search for lower electronic states. rev-vdW-DF2's also tested for a magnet, and the other methods have spin only where it found one. Free molecules and solids were relaxed in rev-vdW-DF2 too, in cells and meshes of their own, and each method has one cutoff for them and the slab. Atoms count as bonded within 1.22 times the sum of their covalent radii plus 0.1 Å, and hollows of different stacking aren't told apart. Wavenumbers are with the slab held still, so by the reduced mass the stretch of a bond to one of its atoms is too low, by up to about half where that atom is much the lighter.", "search": "The learned potential PET-MAD relaxed 112 starts, which were made by docking it at random sites. It then tried 96 changes to the lowest. Another learned potential relaxed 144 more starts. DFT relaxed 2 of the proposed structures.", "known_errors": ["Against 9 binding energies of H, O and small molecules on Ru, Rh and Ir, derived from measurements, the mean absolute error was 0.33 eV (29% of the mean size) in rev-vdW-DF2, 0.49 (43%) in r²SCAN+rVV10, 0.33 (29%) in optB88-vdW and 0.29 (25%) in RPBE. In rev-vdW-DF2, all of them were too strong. RPBE's error is mostly that of NH₃ and two alkanes, which it binds too weakly or not at all. In rev-vdW-DF2, 7 differences between them of over 0.2 eV (0.61 on average) were 25% off, and 100% had the right sign. So rev-vdW-DF2 missed our pass mark (0.2 eV and 25%, with differences under 50% off and 85% right in sign). Trends between faces are barely tested. No measured case had a halogen, a precursor or a large ligand, or was on Mo or a compound.", "A random 75 early fragments were searched again, about three times as hard and from another seed. In rev-vdW-DF2 that found a state over 0.1 eV lower (3% of a mean formation energy) in 6 of them, by at most 0.8 eV. The larger ones among them had had about 50 to 65 starts on PET-MAD, where later ones have 112."], "first_starts_that_became_something_else_on_PET-MAD": {"cyclo[C(CH3)2CH2N]*": 28, "CH3C(CH3)NCH2*": 5}, "formation_energy_eV": {"reaction": "4 CH4(g) + NH3(g) → CH3C(CH2)(CH3)N* + 5.5 H2(g)", "rev-vdW-DF2": 2.02, "r²SCAN+rVV10": 2.43, "optB88-vdW": 1.94, "RPBE": 3.97, "range": "2.03 eV, 78% of their mean size (0.49 eV without RPBE)", "signs": "agree"}, "in_rev-vdW-DF2": {"bonded": "C to 1 Si; N to 2 Mo and 1 Si", "bonds_to_the_slab_Å": {"C1–Si(s)": [1.96], "N13–Si(s)": [1.83], "N13–Mo(s)": [2.12, 2.18]}, "own_bonds_Å": {"C1–C4": 1.58, "C4–C5": 1.53, "C4–C9": 1.53, "C4–N13": 1.51}, "bader_charge_e": -1.72, "bader_charges_e": {"C1": -0.6, "C4": 0.33, "C5": 0.02, "C9": 0.01, "N13": -1.49}, "work_function_eV": {"clean": 4.92, "with_it": 4.35}, "d_band_centre_of_the_bonded_atoms_when_clean_eV": -0.32, "largest_move_of_a_slab_atom_Å": 0.24, "poses_and_their_eV_above_it_on_the_structures_mesh": [["C to 1 Si; N to 2 Mo and 1 Si", 0.0], ["C to 2 Mo; N to 1 Mo and 2 Si", 0.43]], "structure_Å": "C1 0.00 0.00 1.78; H2 0.78 -0.07 2.56; H3 -0.69 0.80 2.11; C4 -0.78 -1.37 1.69; C5 -2.10 -1.26 2.46; H6 -2.65 -2.21 2.41; H7 -2.73 -0.46 2.04; H8 -1.91 -1.03 3.52; C9 0.07 -2.49 2.32; H10 -0.46 -3.45 2.24; H11 0.25 -2.27 3.38; H12 1.04 -2.59 1.82; N13 -1.08 -1.75 0.27; Si(s) 0.83 0.64 0.12; Si(s) -2.25 -0.85 -0.83; Mo(s) 0.54 -1.66 -1.10; Mo(s) -1.37 -3.57 -0.90"}, "run_times": ["a search for a fragment's poses with the learned potential PET-MAD (67 atoms): 887 s on 16 vCPUs (Intel Xeon).", "relaxations with a learned potential, and not DFT (67 atoms): 21 s on one shared H100.", "rev-vdW-DF2 relaxation of a slab, 3 runs (54 to 67 atoms): 20 to 169 s each on 16 vCPUs (AMD EPYC, Intel Xeon).", "rev-vdW-DF2 single point on a slab, with a search for lower electronic states, 3 runs (54 to 67 atoms): 14 to 523 s each on 16 vCPUs (AMD EPYC, Intel Xeon).", "r²SCAN+rVV10 single point on a slab, with a search for lower electronic states, 2 runs (54 to 67 atoms): 93 to 105 s each on 16 vCPUs (AMD EPYC, Intel Xeon).", "optB88-vdW single point on a slab, with a search for lower electronic states, 2 runs (54 to 67 atoms): 19 to 34 s each on 16 vCPUs (AMD EPYC, Intel Xeon).", "RPBE single point on a slab, with a search for lower electronic states, 2 runs (54 to 67 atoms): 16 to 70 s each on 16 vCPUs (AMD EPYC, Intel Xeon).", "rev-vdW-DF2 force constants of an adsorbate by finite differences in the DFT code, 3 runs (67 atoms): 209 to 506 s each on 16 vCPUs (AMD EPYC, Intel Xeon)."]}